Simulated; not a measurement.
{"formula": "Sr3Mg4", "space_group": "I4/mmm", "property": "relaxed structure and formation energy", "method": {"name": "r²SCAN", "program": "dft", "known_error": "On alloys and other crystals with few anions or none in our tests, it missed measured formation enthalpies by 0.05 eV per atom and volumes by 1.5% on average. Its competing phases and elements may have used any of our builds. Put on one zero, their energies agreed within 0.13 meV per atom in nine of ten, but about one magnetic run in fifty ended in another state."}, "notes": ["A learned potential took the relaxation's first steps, and DFT finished it. No distortion of lower symmetry was looked for, except any that an order of spins or orbitals brings, so the crystal may be unstable against one.", "The hull is built from a list of measured and predicted phases of these elements, in the same method. Most of those were relaxed by a learned potential and then loosely by DFT, which in a few left the potential's cell as it was.", "The states at the Fermi level are averaged over about 0.1 eV.", "A label such as Sr1 counts that element's sites, in the structure's order.", "The formation energy is relative to fcc Sr (ferromagnetic in r²SCAN, unlike the real metal; the moments lower that metal by about 8 meV per Sr atom) and hcp Mg.", "Our list of phases has no other structure of this formula, so none was compared."], "values": {"formation_energy_eV_per_atom": -0.005, "energy_above_hull_meV_per_atom": 90, "cohesive_energy_eV_per_atom": 1.75, "band_gap_eV": 0.0, "states_at_fermi_level_per_eV_per_atom": 0.72, "unenhanced_sommerfeld_coefficient_mJ_per_K2_per_mol_of_atoms": 1.69, "density_g_per_cm3": 2.43, "volume_Å3_per_atom": 35.18, "magnetic_order": "none", "dimensions_of_bonding": 3, "is_polar": false, "nearest_neighbours_Å": {"Mg–Mg": 3.14, "Sr–Mg": 3.66}, "neighbours": {"Sr1": "10 Mg (8 at 3.67 and 2 at 3.87 Å) and 4 Sr at 3.93 Å", "Sr2": "5 Mg (4 at 3.66 and 1 at 3.86 Å) and 8 Sr (4 at 3.93 and 4 at 4.43 Å)", "Mg1": "4 Mg at 3.14 Å and 5 Sr (4 at 3.66 and 1 at 3.87 Å)", "Mg2": "4 Mg at 3.14 Å and 5 Sr (4 at 3.67 and 1 at 3.86 Å)"}, "lowest_mixture_of_other_formulas": [{"formula": "SrMg2", "space_group": "P6_3/mmc", "share_of_atoms": 0.857, "formation_energy_eV_per_atom": -0.111, "structure_is_from": "the Materials Project"}, {"formula": "Sr", "share_of_atoms": 0.143}], "energy_above_that_mixture_meV_per_atom": 90}, "structure": {"cell": {"a": 3.927, "c": 31.933}, "sites": [["Sr", "2a", 0, 0, 0], ["Sr", "4e", 0, 0, 0.3041], ["Mg", "4e", 0, 0, 0.1211], ["Mg", "4e", 0, 0, 0.4249]], "relaxed_in": "r²SCAN", "before_relaxation": {"source": "a calculated one from the Alexandria database", "space_group": "I4/mmm", "cell": {"a": 3.973, "c": 31.326}, "sites": [["Sr", "2a", 0, 0, 0], ["Sr", "4e", 0, 0, 0.3036], ["Mg", "4e", 0, 0, 0.1218], ["Mg", "4e", 0, 0, 0.4248]]}}, "notes_on_the_results": {"notes": ["No lower state came from starting with parallel or opposed spins."]}, "run_times": {"relaxation_and_ground_state": ["The learned potential PET-MAD, first guess at the structure, which DFT may not use (7 atoms): 12 s on 4 vCPUs (Intel Xeon).", "r²SCAN single point, 8 runs: from 6 s (7 atoms, 200 k-points, light settings) to 23 s (7 atoms, 243 k-points, spin-polarised, light settings) on 4 vCPUs (AMD EPYC), summing to 96 s.", "r²SCAN single point, 2 runs (14 atoms, 100 k-points, spin-polarised, light settings): 10 to 23 s each on 16 vCPUs.", "r²SCAN relaxation (7 atoms, 200 k-points, 5 steps): 12 s on 4 vCPUs (AMD EPYC).", "r²SCAN relaxation (7 atoms, 400 k-points, 5 steps): 13 s on 16 vCPUs (AMD EPYC).", "r²SCAN single point with band energies (7 atoms, 200 k-points, bands at 119 k-points): 7 s on 16 vCPUs (AMD EPYC).", "Together these used 22 vCPU-minutes."]}}